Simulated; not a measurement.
{"formula": "VAlAsO", "space_group": "P4/nmm", "property": "magnetocrystalline anisotropy and orbital moments", "method": {"name": "r²SCAN with spin–orbit coupling, in the projected form, by second variation, summed by tetrahedra", "program": "dft", "known_error": "On 20 ferromagnetic metals in our tests, given their measured structures and orders, it had the measured easy direction for 16 and the anisotropy constant within a factor of two for 10, but another order can reverse its sign. r²SCAN has no unique form for spins that can tilt. On 60 random magnets with small cells, in the DFT code but with smearing, older PAW data and coarser k-meshes, the spin–orbit part in its multicollinear form, which we trust less, differed from the projected form's by a median of 21%, and had the other sign for 6. In the projected form, second variation came within 10% of self-consistent runs for 56 of the 58 of those that had both."}, "notes": ["In the calculated order, spins are opposed in all of the V–V pairs at 2.52 Å and in none at 3.57 Å. The real crystal's pattern can be another.", "The anisotropy is for 0 K, and includes the dipolar energy. We haven't tested the orbital moments against measurements.", "The remaining notes are on the crystal's structure and ground state.", "r²SCAN can give a metal moments that are too large, or that the real one lacks, and can choose the wrong order."], "structure": {"origin_choice": 2, "cell": {"a": 3.565, "c": 8.549}, "sites": [["V", "2a", 0.75, 0.25, 0], ["Al", "2c", 0.25, 0.25, 0.4089], ["As", "2c", 0.25, 0.25, 0.7952], ["O", "2b", 0.75, 0.25, 0.5]], "relaxed_in": "r²SCAN", "starting_structure": "a calculated one from the Open Quantum Materials Database"}, "values": {"anisotropy_constant_MJ_per_m3": -0.17, "anisotropy_energy_meV_per_magnetic_atom": -0.057, "easy_plane_at_right_angles_to": "c", "direction_is_clear_of_the_k_point_error": true, "orbital_moments_μB": {"spins along c": {"V": -0.012}, "spins along a": {"V": -0.01}}}, "ground_state": {"method": "r²SCAN", "program": "dft", "energy_above_hull_meV_per_atom": 578, "magnetic_order": "antiferromagnetic"}, "notes_on_the_results": {"notes": ["Spin–orbit coupling is added to the collinear state by second variation. In r²SCAN the spin moments within atomic spheres are V ±0.87 μB.", "The spins lie in the plane at right angles to c. Along c they cost 0.057 meV per magnetic atom more, so K = −0.167 MJ/m³, to within about 0.074 from the k-points and how they are summed.", "In meV per magnetic atom, the energy along a less that along c is made of −0.060 from spin–orbit coupling in second variation with smearing, −0.003 from removing the smearing and +0.006 from the dipolar fields between the atoms (without a sample's shape). Half the change in each element's spin–orbit energy is V −0.023, Al +0.000, As −0.035, O +0.000. That splits what two elements cause together equally between them, and would add up to the first part if second order were exact.", "Orbital moments are means over a site's atoms, projected on orthogonalised (Löwdin) atomic orbitals, in second variation, and positive where parallel to the atom's spin.", "The dipolar part is summed over the spin density of the run without spin–orbit coupling. It leaves out each atom's field on itself, taking an atom to be all the points that lie nearest to it. With touching spheres as the atoms, it would be +0.007 meV per magnetic atom, in place of +0.006.", "In its projected form, r²SCAN sees the spin density only along the direction that is being tested, so a tilt of the spins away from that direction has no exchange field.", "The finest k-mesh has 3,456 points. The directions' energies are summed on it by tetrahedra, which have no smearing but converge more slowly with the k-mesh. The density, the spin and orbital moments and the elements' shares have a Gaussian smearing of 0.1 eV. The PAW data and the cutoff, of 594 eV, are the defaults of the DFT code."]}, "run_times": {"this_property": ["r²SCAN single point (8 atoms, 432 k-points, spin-polarised): 27 s on 4 vCPUs (Intel Xeon).", "NumPy and SciPy, dipolar sum over the spin density: 5 s on 4 vCPUs (Intel Xeon).", "r²SCAN single point with force-theorem magnetic anisotropy, continued from the converged state (8 atoms, 432 k-points, 3,456-point k-mesh for the non-self-consistent bands, spin-polarised): 2.4 min on 4 vCPUs (Intel Xeon).", "Together these used 12 vCPU-minutes."]}}